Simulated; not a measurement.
{"formula": "SrPd12P6", "space_group": "R-3m", "property": "orbital make-up of the electronic states", "method": {"name": "r²SCAN, with Löwdin's projections of the states", "program": "our DFT code", "known_error": "In our tests on 61 crystals, our DFT code and VASP agreed within 0.05 eV on a centre and 1 point on a share nine times in ten, but another choice of orbitals often changes a share by 10 to 60% of itself, and typically moves a centre by 0.1 eV, or by 0.3 for an early metal's d and 0.7 for a metal's p."}, "notes": ["Our DFT code projects the states on free atoms' orbitals, made orthogonal by Löwdin's method, and our own script averages over energy, so counts and shares are approximate.", "A shell's centre is the mean energy of the middle 80% of its filled states, over all its element's atoms, and its marks are the means around their 10% and 90% points. Its count includes its share of the bonds, so a formally empty shell has one too.", "Energies are from the Fermi level, and states are counted down to −12 eV, or −17 for P 3p. A shell may have gaps between its marks, so its centre is a mean and needn't be a level. Weight in a distant band can pull a mark far out, and the centre too.", "Densities of states are of both spins, and are converged to about 5%, except beside narrow peaks and in dips. Those at the Fermi level are averaged over about 0.1 eV, so beside a steep edge they take in its tail.", "The rest of the states lies in shells that aren't named, such as most elements' outer s, or in no orbital, as between the atoms. Most metals' empty p shells aren't projected on, so their neighbours' counts and shares take in part of that weight.", "The empty d shell of Sr is projected on for the shares, and not for the counts.", "The d shell of Sr is wide enough to take in part of the neighbours' states, so its weight at the Fermi level can be too high."], "values": {"filled_shells": {"Pd 4d": {"electrons_per_atom": 9.1, "centre_eV": -3.73, "lower_mark_eV": -6.1, "upper_mark_eV": -1.7}, "P 3p": {"electrons_per_atom": 3.6, "centre_eV": -5.13, "lower_mark_eV": -7.4, "upper_mark_eV": -0.9}}, "states_at_the_fermi_level_per_eV_per_atom": 0.58, "mean_states_per_eV_per_atom_in_ranges_from_the_fermi_level": {"−1.5 to 0 eV": 0.43, "−0.3 to 0 eV": 0.35, "0 to 0.3 eV": 0.59, "0 to 1.5 eV": 0.39}, "shares_at_the_fermi_level_percent": {"Pd 4d": 46, "P 3p": 38, "Sr 4d": 5, "the rest": 11}, "states_at_the_fermi_level_per_eV_per_atom_of_its_element": {"Sr 4d": 0.53, "Pd 4d": 0.42, "P 3p": 0.69}}, "structure": {"cell": {"a": 10.976, "c": 8.907}, "sites": [["Sr", "3a", 0, 0, 0], ["Pd", "18g", 0.3723, 0, 0.5], ["Pd", "18h", 0.091, 0.909, 0.3641], ["P", "18h", 0.1441, 0.8559, 0.6225]], "relaxed_in": "r²SCAN", "starting_structure": "a calculated one from the Alexandria database"}, "ground_state": {"method": "r²SCAN", "program": "our DFT code", "energy_above_hull_meV_per_atom": 73, "magnetic_order": "none"}, "notes_on_the_results": {"notes": ["Within 1.5 eV of the Fermi level the density of states, per eV and atom and averaged over about 0.1 eV, is highest (0.70) at the lower end of that range. Within 1.5 eV of the Fermi level it is lowest (0.16) at −0.30 eV."]}, "run_times": {"this_property": ["Our DFT code, r²SCAN single point with density of states, 2 runs (19 atoms, 6×6×6 k-mesh, 10×10×10 k-mesh for the density of states): 45 to 46 s each on 16 vCPUs (Intel Xeon).", "Of these, the runs added for the analysis of the shells (methods run: r²SCAN) used 12 vCPU-minutes.", "Of these, the runs added for the analysis of the Fermi level (methods run: r²SCAN) used 12 vCPU-minutes.", "A calculation may also rest on runs that weren't added for it."]}}